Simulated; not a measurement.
{"formula": "CsRbAl2Br8", "space_group": "R-3", "property": "relaxed structure and formation energy", "method": {"name": "r²SCAN+rVV10", "program": "dft"}, "notes": ["A learned potential took the relaxation's first steps, and DFT finished it. No distortion of lower symmetry was looked for, except any that an order of spins or orbitals brings, so the crystal may be unstable against one.", "The hull is built from a list of measured and predicted phases of these elements, in the same method. Most of those were relaxed by a learned potential and then loosely by DFT, which in a few left the potential's cell as it was.", "A label such as Br1 counts that element's sites, in the structure's order.", "The formation energy is relative to bcc Cs, bcc Rb, fcc Al and solid Br₂.", "Our list of phases has no other structure of this formula, so none was compared.", "The gap of a halide in r²SCAN+rVV10 is typically 25 to 35% too narrow, by our tests."], "values": {"formation_energy_eV_per_atom": -1.603, "energy_above_hull_meV_per_atom": 7, "cohesive_energy_eV_per_atom": 3.35, "band_gap_eV": 5.06, "gap_is_direct": true, "least_direct_gap_eV": 5.06, "density_g_per_cm3": 3.5, "volume_Å3_per_atom": 36.01, "magnetic_order": "none", "dimensions_of_bonding": 3, "is_polar": false, "nearest_neighbours_Å": {"Al–Br": 2.3, "Rb–Br": 3.44, "Cs–Br": 3.71}, "neighbours": {"Cs": "12 Br (6 at 3.71 and 6 at 4.11 Å) [CsBr₁₂ cuboctahedron]", "Rb": "6 Br at 3.44 Å [RbBr₆ octahedron]", "Al": "4 Br (1 at 2.30 and 3 at 2.31 Å) [AlBr₄ tetrahedron]", "Br1": "1 Al at 2.30 Å and 3 Cs at 4.11 Å", "Br2": "1 Al at 2.31 Å, 1 Rb at 3.44 Å and 1 Cs at 3.71 Å"}, "lowest_mixture_of_other_formulas": [{"formula": "RbAlBr4", "space_group": "P2/c", "share_of_atoms": 0.5, "formation_energy_eV_per_atom": -1.587, "structure_is_by_analogy": true}, {"formula": "CsAlBr4", "space_group": "P2_12_12_1", "share_of_atoms": 0.5, "formation_energy_eV_per_atom": -1.634, "structure_is_by_analogy": true}], "energy_above_that_mixture_meV_per_atom": 7}, "structure": {"cell": {"a": 7.122, "c": 29.514}, "sites": [["Cs", "3a", 0, 0, 0], ["Rb", "3b", 0, 0, 0.5], ["Al", "6c", 0, 0, 0.258], ["Br", "6c", 0, 0, 0.3361], ["Br", "18f", -0.0003, 0.4024, 0.4354]], "relaxed_in": "r²SCAN+rVV10", "before_relaxation": {"source": "a calculated one from the Alexandria database", "space_group": "R-3", "cell": {"a": 7.368, "c": 31.494}, "sites": [["Cs", "3a", 0, 0, 0], ["Rb", "3b", 0, 0, 0.5], ["Al", "6c", 0, 0, 0.2562], ["Br", "6c", 0, 0, 0.3301], ["Br", "18f", 0.0074, 0.4054, 0.4348]]}}, "notes_on_the_results": {"notes": ["The CsAlBr₄ in the mixture lies 5 meV per atom below a measured form, which is in space group Pnma (COD 1557179).", "The relaxed crystal is itself among the listed phases, one from Alexandria.", "No moments survive from a start with parallel spins.", "The band gap is direct, at Γ."], "on_the_method": {"known_error": "On compounds with a large volume per atom in our tests, it missed measured formation enthalpies by 0.06 eV per atom and volumes by 1.7% on average. Its competing phases and elements may have used any of our builds. Put on one zero, their energies agreed within 0.13 meV per atom in nine of ten, but about one magnetic run in fifty ended in another state."}}, "run_times": {"relaxation_and_ground_state": ["The learned potential PET-MAD, first guess at the structure, which DFT may not use (12 atoms): 12 s on 4 vCPUs (Intel Xeon).", "r²SCAN+rVV10 single point (12 atoms, 25 k-points, spin-polarised): 7 s on 4 vCPUs (AMD EPYC).", "r²SCAN+rVV10 relaxation, 2 runs (12 atoms): 9 s (81 k-points, 2 steps) and 16 s (25 k-points, 7 steps) on 16 vCPUs.", "r²SCAN+rVV10 single point with band energies (12 atoms, 25 k-points, bands at 50 k-points): 7 s on 16 vCPUs (AMD EPYC).", "r²SCAN+rVV10 single point with band energies (12 atoms, 25 k-points, bands at 3 k-points): 6 s on 4 vCPUs (AMD EPYC).", "Together these used 10 vCPU-minutes."]}}